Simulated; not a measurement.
{"formula": "CrGeON", "space_group": "P4/nmm", "property": "band gap", "method": {"name": "HSE06, without phonons or spin–orbit coupling", "program": "dft", "known_error": "In our tests HSE06 left no gap in two magnets that are measured to have one of about 1 eV or more."}, "notes": ["The calculation keeps the crystal's symmetry, so it could miss a gap that needs orbitals or charges to order, or atoms to pair.", "The remaining notes are on the crystal's structure and ground state.", "r²SCAN+rVV10 can give a metal moments that are too large, or that the real one lacks, and can choose the wrong order."], "caution": "The crystal's structure or ground state is in some doubt; see the notes after the results.", "values": {"band_gap_eV": 0.0}, "structure": {"origin_choice": 2, "cell": {"a": 3.621, "c": 7.943}, "sites": [["Cr", "2a", 0.75, 0.25, 0], ["Ge", "2c", 0.25, 0.25, 0.373], ["O", "2b", 0.75, 0.25, 0.5], ["N", "2c", 0.25, 0.25, 0.9169]], "relaxed_in": "r²SCAN+rVV10", "starting_structure": "a calculated one from the Open Quantum Materials Database"}, "ground_state": {"method": "r²SCAN+rVV10", "program": "dft", "energy_above_hull_meV_per_atom": 576, "band_gap_eV": 0.0, "magnetic_order": "antiferromagnetic", "kind_of_order_is_decided_in_this_method": false}, "notes_on_the_results": {"notes": ["The bands touch, cross or nearly do, so any gap is under 0.05 eV.", "The band edges aren't followed once the gap has closed, so how far the bands overlap or have crossed is unknown.", "The remaining notes are on the crystal's structure and ground state.", "The magnetic order is undecided, since the lowest states are too close to rank with confidence.", "The ground state's bands, in r²SCAN+rVV10, touch or overlap only slightly, and that functional can close a real gap."]}, "run_times": {"this_property": ["HSE06 single point with band energies, 3 runs (16 atoms, 98 k-points, bands at 12 k-points, spin-polarised): 68 s to 2.3 min each on 16 vCPUs (Intel Xeon), summing to 4.7 min.", "PBEsol+U single point, 4 runs (16 atoms, 16 k-points, spin-polarised): 7 to 13 s each on 4 vCPUs (Intel Xeon), summing to 39 s.", "PBEsol+U search for the lowest filling of the orbitals (16 atoms, 16 k-points, spin-polarised, light settings): 21 s on 4 vCPUs (Intel Xeon).", "Together these used 79 vCPU-minutes."]}}